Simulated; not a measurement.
{"formula": "BeSiAs2", "space_group": "I-42d", "property": "lattice thermal conductivity", "of": {"temperature_K": 300}, "method": {"name": "the phonons' Boltzmann equation with three-phonon, four-phonon and isotope scattering, and wave-like tunnelling between branches, on forces from r²SCAN", "program": "The DFT code, phono3py 4.13 and FourPhonon 1.3, with our own scripts for the force constants", "known_error": "In our test of r²SCAN near 300 K on 44 crystals that are bonded in three dimensions, it lay typically 13% above single crystals' measured values and 50% above polycrystals', and one in ten was off by a factor of 2."}, "notes": ["The crystal is taken as perfectly ordered, and any mixing of its elements on one kind of site, as in a solid solution, would usually lower the conductivity, and greatly if their masses differ widely.", "The conductivity is a mean over directions, for the perfect lattice as it is at 0 K, whether or not that survives to this temperature.", "The force constants were fitted to the forces in 140 randomly displaced supercells, with Born charges found by perturbation theory with r²SCAN.", "The strongest bonds set the cubic forces' share, which says little of a loosely held atom.", "The carriers' medians are weighted by the heat that each mode carries, and that of the free path needn't be the product of the other two. These medians follow whichever modes still carry the heat, so more scattering can raise them.", "Branches are counted from the lowest at each wavevector.", "The phonons' mesh has 1,210 wavevectors, and a listed mode's share of the heat is that of all its equivalent wavevectors together. The modes nearest Γ also stand for the longer waves that the mesh misses, so their shares, and those of the lowest frequencies, depend on the mesh.", "The grains' walls are taken to scatter every phonon.", "Wavevectors q are in the reciprocal axes of the conventional cell.", "The remaining notes are on the crystal's structure and ground state.", "The gap in r²SCAN is typically 20 to 30% too narrow, by our tests."], "values": {"conductivity_W_per_m_K": 120, "conductivity_by_axis_W_per_m_K": {"a": 120, "b": 120, "c": 120}, "isotopically_pure_conductivity_W_per_m_K": 120, "conductivity_in_100_nm_grains_W_per_m_K": 29, "lattice_thermal_diffusivity_mm2_per_s": 69, "isochoric_heat_capacity_MJ_per_m3_K": 1.79, "heat_carriers": {"median_free_path_nm": 380, "median_speed_km_per_s": 3.2, "median_lifetime_ps": 110, "percent_of_heat_capacity_that_carries_half_the_heat": 2.8}, "frequency_below_which_heat_is_carried_cm-1": {"50%": 90, "90%": 149}, "percent_of_heat_by_frequency_cm-1": {"0 to 40": 14, "40 to 60": 14, "60 to 80": 15, "80 to 100": 15, "100 to 120": 11, "120 to 140": 13, "140 to 160": 14, "over 160": 3}, "percent_of_heat_by_branch": {"1": 26, "2": 20, "3": 22, "4": 4, "5": 5, "6": 7, "7 to 24": 16}, "modes_that_carry_the_most_heat": [{"branch": 3, "at": "q = (1/11, 0, 0)", "equivalent_wavevectors": 4, "frequency_cm-1": 34, "speed_km_per_s": 5.9, "lifetime_ps": 790, "percent_of_heat": 3.5}, {"branch": 1, "at": "q = (1/11, 0, 1/5)", "equivalent_wavevectors": 8, "frequency_cm-1": 28, "speed_km_per_s": 3.3, "lifetime_ps": 1300, "percent_of_heat": 3.2}, {"branch": 3, "at": "q = (1/11, 0, 1/5)", "equivalent_wavevectors": 8, "frequency_cm-1": 54, "speed_km_per_s": 6.1, "lifetime_ps": 240, "percent_of_heat": 2.1}, {"branch": 1, "at": "q = (1/11, 1/11, 0)", "equivalent_wavevectors": 4, "frequency_cm-1": 27, "speed_km_per_s": 3.3, "lifetime_ps": 1500, "percent_of_heat": 1.8}, {"branch": 3, "at": "q = (0, 0, 1/5)", "equivalent_wavevectors": 2, "frequency_cm-1": 37, "speed_km_per_s": 5.9, "lifetime_ps": 660, "percent_of_heat": 1.7}, {"branch": 3, "at": "q = (1/11, 1/11, 1/5)", "equivalent_wavevectors": 8, "frequency_cm-1": 68, "speed_km_per_s": 6.4, "lifetime_ps": 190, "percent_of_heat": 1.5}, {"branch": 3, "at": "q = (2/11, 1/11, 1/5)", "equivalent_wavevectors": 16, "frequency_cm-1": 90, "speed_km_per_s": 5.9, "lifetime_ps": 120, "percent_of_heat": 1.4}, {"branch": 1, "at": "q = (2/11, 1/11, 1/5)", "equivalent_wavevectors": 16, "frequency_cm-1": 50, "speed_km_per_s": 3.5, "lifetime_ps": 320, "percent_of_heat": 1.4}], "heat_capacity_weighted_anharmonic_linewidth_percent_of_frequency": 0.21, "cubic_forces_at_classical_thermal_displacements_percent_of_harmonic": 15, "four_phonon_percent_of_heat_carrying_phonons_scattering": 14, "tunnelling_percent_of_conductivity": 0}, "structure": {"cell": {"a": 5.334, "c": 10.646}, "sites": [["Be", "4a", 0, 0, 0], ["Si", "4b", 0, 0, 0.5], ["As", "8d", 0.2331, 0.25, 0.125]], "relaxed_in": "r²SCAN", "starting_structure": "a calculated one from the Materials Project"}, "ground_state": {"method": "r²SCAN", "program": "dft", "energy_above_hull_meV_per_atom": 0, "magnetic_order": "none"}, "notes_on_the_results": {"notes": ["The conductivity would be 20% higher without four-phonon scattering, and 2% lower in the relaxation-time approximation.", "Our own correction for the longest sound waves, which phono3py's mesh samples poorly, gives 7% of the conductivity.", "A separate calculation of its harmonic spectrum, by frozen waves, found no imaginary mode at its own wavevectors."]}, "run_times": {"this_property": ["Drawing of randomly displaced supercells: 2 s on 4 vCPUs (Intel Xeon).", "r²SCAN single point, 46 runs: from 8 s (40 atoms, 12 k-points) to 20 s (40 atoms, 24 k-points) on 16 vCPUs, summing to 8.8 min.", "r²SCAN single point, 98 runs: from 9 s (24 atoms, 12 k-points) to 28 s (40 atoms, 9 k-points) on 4 vCPUs (AMD EPYC), summing to 30 min.", "r²SCAN DFPT permittivity and Born charges with their ground state (8 atoms, 147 k-points, 147-point k-mesh for the density and further k-points of its own for the field's response): 14 s on 16 vCPUs (AMD EPYC).", "phono3py and FourPhonon, phonon Boltzmann transport with three-phonon scattering and randomly sampled four-phonon processes, after a fit of force constants to given forces (8 atoms, 1,210 three-phonon q-points): 2.8 min on 16 vCPUs (Intel Xeon).", "Together these used 5.1 vCPU-hours."]}}